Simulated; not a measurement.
{"formula": "SrAu5In", "space_group": "I-4m2", "property": "relaxed structure and formation energy", "method": {"name": "r²SCAN", "program": "dft", "known_error": "On alloys and other crystals with few anions or none in our tests, it missed measured formation enthalpies by 0.05 eV per atom and volumes by 1.5% on average. Its competing phases and elements may have used any of our builds. Put on one zero, their energies agreed within 0.13 meV per atom in nine of ten, but about one magnetic run in fifty ended in another state."}, "notes": ["A learned potential took the relaxation's first steps, and DFT finished it. No distortion of lower symmetry was looked for, except any that an order of spins or orbitals brings, so the crystal may be unstable against one.", "The values with spin–orbit coupling rest on a further run, with no atom moved. All the others leave it out.", "The hull is built from a list of measured and predicted phases of these elements, in the same method. Most of those were relaxed by a learned potential and then loosely by DFT, which in a few left the potential's cell as it was.", "In our tests the cohesive energies of 22 transition metals missed by 0.4 eV per atom on average, and a compound carries its elements' errors in proportion.", "The states at the Fermi level are averaged over about 0.1 eV.", "A label such as Au1 counts that element's sites, in the structure's order.", "The formation energy is relative to fcc Sr (ferromagnetic in r²SCAN, unlike the real metal; the moments lower that metal by about 8 meV per Sr atom), fcc Au and tetragonal In.", "Our list of phases has no other structure of this formula, so none was compared.", "The relaxed crystal is itself among the listed phases, one from the Materials Project."], "values": {"formation_energy_eV_per_atom": -0.486, "energy_above_hull_meV_per_atom": 0, "cohesive_energy_eV_per_atom": 3.53, "band_gap_eV": 0.0, "states_at_fermi_level_per_eV_per_atom": 0.26, "unenhanced_sommerfeld_coefficient_mJ_per_K2_per_mol_of_atoms": 0.61, "density_g_per_cm3": 13.57, "volume_Å3_per_atom": 20.76, "magnetic_order": "none", "formation_energy_with_spin_orbit_eV_per_atom": -0.483, "band_gap_with_spin_orbit_eV": 0.0, "states_at_fermi_level_with_spin_orbit_per_eV_per_atom": 0.25, "dimensions_of_bonding": 3, "is_polar": false, "nearest_neighbours_Å": {"Au–In": 2.74, "Au–Au": 2.81, "Sr–Au": 3.16}, "neighbours": {"Sr": "12 Au (4 at 3.16 and 8 at 3.39 Å)", "Au1": "2 In at 2.74 Å and 8 Au at 2.97 Å", "Au2": "6 Au (2 at 2.81, 2 at 2.97 and 2 at 2.98 Å), 2 In at 2.97 Å and 3 Sr (1 at 3.16 and 2 at 3.39 Å)", "In": "10 Au (2 at 2.74 and 8 at 2.97 Å)"}, "shortest_distances_of_other_pairs_Å": {"Sr–In": 3.89}, "lowest_mixture_of_other_formulas": [{"formula": "SrAu5", "space_group": "P6/mmm", "share_of_atoms": 0.686, "formation_energy_eV_per_atom": -0.482, "structure_is_from": "the Materials Project"}, {"formula": "SrAu3In3", "space_group": "Pmmn", "share_of_atoms": 0.2, "formation_energy_eV_per_atom": -0.562, "structure_is_from": "the Materials Project"}, {"formula": "AuIn", "space_group": "Cmcm", "share_of_atoms": 0.114, "formation_energy_eV_per_atom": -0.28, "structure_is_from": "our own calculations"}], "energy_above_that_mixture_meV_per_atom": -10}, "structure": {"cell": {"a": 7.281, "c": 5.483}, "sites": [["Sr", "2a", 0, 0, 0], ["Au", "2c", 0, 0.5, 0.25], ["Au", "8g", 0.3068, 0.3068, 0], ["In", "2d", 0, 0.5, 0.75]], "relaxed_in": "r²SCAN", "before_relaxation": {"source": "a calculated one from the Materials Project", "space_group": "I-4m2", "cell": {"a": 7.279, "c": 5.497}, "sites": [["Sr", "2a", 0, 0, 0], ["Au", "2c", 0, 0.5, 0.25], ["Au", "8g", 0.3064, 0.3064, 0], ["In", "2d", 0, 0.5, 0.75]]}}, "notes_on_the_results": {"notes": ["No lower state came from starting with parallel spins.", "Its electrons could fill whole bands, but these overlap the next by at least 1.51 eV."]}, "run_times": {"relaxation_and_ground_state": ["r²SCAN single point, 5 runs (7 atoms): from 11 s (256 k-points, light settings) to 22 s (9×9×9 k-mesh) on 4 vCPUs (Intel Xeon), summing to 78 s.", "r²SCAN relaxation (7 atoms, 256 k-points, 5 steps): 17 s on 4 vCPUs (Intel Xeon 6975P-C).", "r²SCAN single point with band energies (7 atoms, 7×7×7 k-mesh, bands at 150 k-points): 35 s on 4 vCPUs (Intel Xeon).", "r²SCAN single point with density of states (7 atoms, 6×6×6 k-mesh, 12×12×12 k-mesh for the density of states): 28 s on 4 vCPUs (Intel Xeon).", "r²SCAN+SOC single point with density of states (7 atoms, 6×6×6 k-mesh, 12×12×12 k-mesh for the density of states): 2.5 min on 4 vCPUs (Intel Xeon Platinum 8488C).", "Together these used 20 vCPU-minutes."]}}